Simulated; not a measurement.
{"formula": "Rh3Sn2S2", "space_group": "R-3m", "property": "surface energy and work function", "of": {"face": "(0 1 -1 2)", "terminations": ["S, with 2 Rh at 0.30 Å beneath it as cut", "RhSn2, with S at 1.68 Å beneath it as cut"]}, "method": {"name": "r²SCAN on a slab", "program": "dft", "known_error": "In our r²SCAN tests, work functions were 0.2 eV too low on average and up to 0.7 (37 faces of 16 crystals), and five elements' mean surface energies within 21% of measurement; compounds' are untested."}, "notes": ["The surface stress is rough: in our test on one face of a metal, it went from 0.8 to 1.9 N/m with the mesh and the thickness.", "The cut breaks 12.7 Rh–Sn (2.76 to 2.85 Å), 6.4 Rh–Rh (2.85 Å), 3.2 Rh–S (2.30 Å) and 3.2 Sn–S (2.82 Å) bonds per nm², for the two new faces together.", "The slab's two sides differ, so its energy and stress are their means, and any pair of numbers is in the order of the terminations.", "The slab is bare and stoichiometric. A learned potential (PET-OMat) chose its cut and starting positions, from which r²SCAN relaxed it, with its middle held. A reconstruction may have been missed, and no other thickness was tried.", "The values leave out spin–orbit coupling."], "caution": "Some of these results are doubtful; see the notes after them.", "values": {"mean_surface_energy_J_per_m2": 0.86, "work_function_eV": [5.11, 4.33], "mean_tensile_surface_stress_averaged_over_directions_N_per_m": 0.7, "outer_atoms_move_out_from_slab_middle_A": [{"S": 0.0}, {"Rh": -0.09, "Sn": {"least": -0.08, "greatest": 0.03}}]}, "structure": {"cell": {"a": 5.692, "c": 13.306}, "sites": [["Rh", "9d", 0.5, 0, 0.5], ["Sn", "3a", 0, 0, 0], ["Sn", "3b", 0, 0, 0.5], ["S", "6c", 0, 0, 0.2877]], "relaxed_in": "r²SCAN", "starting_structure": "a calculated one from the Materials Project", "slab": {"atoms": 21, "thickness_A": 11.9, "surface_cell": {"a": 5.52, "b": 5.69, "gamma": 90.0}}}, "ground_state": {"method": "r²SCAN", "program": "dft", "energy_above_hull_meV_per_atom": 15, "magnetic_order": "ferromagnetic", "kind_of_order_is_decided_in_this_method": false}, "notes_on_the_results": {"notes": ["The slab loses the crystal's weak moments, of up to 0.15 μB, so its energy is counted from the crystal without them. A run can lose moments even where they would lower its energy, so a slab with moments may be lower.", "The remaining notes are on the crystal's structure and ground state.", "The magnetic order is undecided, since the lowest states are too close to rank with confidence. DFT often gives a metal weak moments that the real one lacks, so this one's may not be real."]}, "run_times": {"this_property": ["The learned potential PET-OMat, first guess at the structure, which DFT may not use (7 atoms): 10 s on 4 vCPUs (AMD EPYC).", "The learned potential PET-OMat, screening and relaxations of candidate slabs, 3 runs (at most 96 atoms): from 45 s (1 face) to 4.2 min (12 faces) on 16 vCPUs (AMD EPYC), summing to 5.9 min.", "r²SCAN relaxation in a fixed cell, 7 runs (spin-polarised, cell with vacuum): from 30 s (21 atoms, 49 k-points, 5 steps) to 3.5 min (42 atoms, 28 k-points, 6 steps) on 16 vCPUs (AMD EPYC), summing to 13 min.", "r²SCAN single point, 14 runs: from 30 s (14 atoms, 900 k-points) to 2.2 min (14 atoms, 900 k-points, spin-polarised) on 16 vCPUs (AMD EPYC), summing to 15 min.", "r²SCAN single point (7 atoms, 1,700 k-points): 58 s on 4 vCPUs (AMD EPYC).", "Together these used 9.1 vCPU-hours.", "These runs were for 4 cuts of its faces together."]}}